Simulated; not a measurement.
{"formula": "CoF3", "space_group": "P3_121", "property": "magnetic ground state among collinear orders", "method": {"name": "r²SCAN+U (U = 2.3 eV on Co)", "program": "dft", "known_error": "On oxides and halides with a U in our tests, it told rightly whether a magnet has a net moment or is an antiferromagnet in 158 of 184, missed measured ordered moments by 0.3 μB on average, and gave an order to 10 of 11 that really have none. Its competing phases and elements may have used any of our builds. Put on one zero, their energies agreed within 0.13 meV per atom in nine of ten, but about one magnetic run in fifty ended in another state."}, "notes": ["The moments are spins alone, and a site's is that within a sphere whose radius is about 0.4 of its atom's shortest bond.", "A label such as F2 counts that element's sites, in the structure's order.", "In our tests on five chlorides and bromides, the gap in r²SCAN with a U was up to 1.5 eV too narrow. We have tested no fluoride, whose gap may be several eV too narrow.", "With a U, an order of the d orbitals can distort a crystal far more than it really does."], "caution": "Some of these results are doubtful; see the notes after them.", "values": {"magnetic_order": "antiferromagnetic", "kind_of_order_is_decided_in_this_method": true, "net_moment_μB_per_formula_unit": 0.0, "site_moments_μB": {"Co": [3.08, -3.08], "F2": [0.08, -0.08]}, "list_of_orders": [{"order": "the ground state's order (spins opposed in all of the Co–Co pairs at 3.80 Å and all at 3.82 Å)", "energy_meV_per_magnetic_atom": -207}, {"order": "spins opposed in 2/3 of the Co–Co pairs at 3.80 Å and 2/3 at 3.82 Å", "energy_meV_per_magnetic_atom": -143}, {"order": "spins opposed in 1/3 of the Co–Co pairs at 3.80 Å and all at 3.82 Å", "energy_meV_per_magnetic_atom": -123}, {"order": "spins opposed in 1/3 of the Co–Co pairs at 3.80 Å and 2/3 at 3.82 Å", "energy_meV_per_magnetic_atom": -100}, {"order": "parallel spins", "energy_meV_per_magnetic_atom": 0}]}, "structure": {"cell": {"a": 5.385, "c": 6.581}, "sites": [["Co", "3a", 0.3349, 0, "1/3"], ["F", "3b", 0.8188, 0, "5/6"], ["F", "6c", 0.1913, 0.6927, 0.5078]], "relaxed_in": "r²SCAN+U (U = 2.3 eV on Co)", "starting_structure": "a calculated one from the Open Quantum Materials Database"}, "ground_state": {"method": "r²SCAN+U", "program": "dft", "energy_above_hull_meV_per_atom": 15}, "notes_on_the_results": {"notes": ["By their coarse meshes of k-points, the list's energies can be several meV off.", "The crystal's relaxation began in space group P3 with 12 atoms in the primitive cell, and ended within 0.03 Å of the higher symmetry of space group P3_121.", "The crystal lies 15 meV per atom above another structure of this formula, in space group C2/c.", "Spins are opposed in all of the Co–Co pairs at 3.80 Å and in all at 3.82 Å. The spins form alternating (001) layers, 2.2 Å apart. The pairs that F bridges at over 140° are Co–F–Co at 3.80 Å (172°) and 3.82 Å (176°), all opposed.", "This is the lowest state found from 25 collinear starts. The list's distances and energies, per Co, are from rougher runs with fewer k-points, on one structure close to the final one. With the two compared states relaxed and with the full k-points, this state lies 199 meV per Co below parallel spins. The list leaves out further states.", "The electrons with a U may settle in several states, and this is the lowest that a search found in this cell. The orbitals with a U have less symmetry than the starting structure, and the atoms were free to follow. A run that starts from free atoms' orbitals, with high parallel spins, ends instead in a metal. Before DFT's relaxation, which may have begun from a structure that a learned potential had relaxed, that lies 89 meV per atom above the lowest state that a search of the orbitals finds."]}}